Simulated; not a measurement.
{"title": "Hydrogen abstraction by a radical, on α-cristobalite SiO₂(101) with 4.9 single silanols per nm²: first Sb(OEt)₃ binds at O–H and loses OEt as EtOH; and in this step the radical O takes a hydrogen from the grafted group's OEt", "sort": "hydrogen abstraction by a radical", "process": "Steps of this sort occur in a plasma's half-cycle of atomic layer deposition. These molecules and this surface are one of many combinations that were calculated for comparison, and need not be a working process.", "equation": "O–Sb(OEt)₂* + O → O–Sb(OEt)(OCHMe)* + OH", "notation": "A star marks what is bound to the surface. The atoms before a grafted atom count the surface's hydrogens that its ligands have taken, and it may be bonded to more. OEt is ethoxo.", "surface": "α-cristobalite SiO₂(101) with 4.9 single silanols per nm², carrying the product of O–H* + Sb(OEt)₃ → O–Sb(OEt)₂* + EtOH. Its Sb atom is bonded to one O of the face's own", "molecules": ["Sb(OEt)₃, triethoxoantimony", "O, oxygen atom"], "series": [{"series": "on α-cristobalite SiO₂(101) with 4.9 single silanols per nm²: first M(OEt)₃ binds at O–H and loses OEt as EtOH; and in this step the radical O takes a hydrogen from the grafted group's OEt", "what_changes": "the central atom M", "here": "Sb"}, {"series": "on α-cristobalite SiO₂(101) with 4.9 single silanols per nm²: first SbL₃ binds at O–H and loses L as HL; and in this step the radical O takes a hydrogen from the grafted group's L", "what_changes": "the ligand L", "here": "OEt"}, {"series": "on α-cristobalite SiO₂(101) with 4.9 single silanols per nm²: first Sb(OEt)₃ binds at O–H and loses OEt as EtOH; and in this step the radical R takes a hydrogen from the grafted group's OEt", "what_changes": "the radical R", "here": "O"}], "method": {"slab": "The slab was cut from the bulk crystal, with two sheets of tetrahedra. Its lowest layers are held at the bulk's places, and their cut bonds are capped with H. Its top was annealed with the learned potential PET-MAD-S 1.6, and r²SCAN+rVV10 then chose among several forms. The cell has r²SCAN+rVV10's own lattice constants. For this record DFT relaxed all but the 40 held atoms of the slab's 128 (Si₃₂SbC₄H₂₅O₆₆), in a periodic cell of 12.86 by 12.86 Å at 99° (1.63 nm²) that is 27.5 Å high.", "dft": "Plane-wave PAW DFT in our DFT code, with a cutoff of 540 eV (around which the plane waves fade out), the Γ point alone, Gaussian smearing of 0.01 eV and a dipole correction. Each gas is one molecule in a box, at the same cutoff. Structures were converged on r²SCAN+rVV10's own forces, to 0.03 eV/Å unless a doubt says otherwise, by our optimiser, in which a learned potential only chooses the next point. Each energy is then a single point with a search for lower electronic states, magnetic ones included. The values in HSE06-D3(BJ), rev-vdW-DF2, RPBE and ωB97M-V are such single points on r²SCAN+rVV10's structures, and not those methods' own minima or saddles. RPBE has no dispersion term, so can put a state that dispersion binds, as it does a large adsorbed molecule, far too high.", "search": "The radical was set down by rule at the 2 most open sites, and the path was sought in DFT from there. A wider search, with a learned potential, gave no path that DFT followed without other bonds changing. Another path, or another reaction altogether, may exist.", "zero_point_terms": "They are harmonic, from the vibrations of 9 atoms at and around the reacting bonds, with all the others held. Each is for r²SCAN+rVV10's own states, and needn't suit a method whose value is between others.", "warnings": "The optimiser's points go through the program's interface for dynamics, which can warn of a trajectory's energy whenever the search jumps to an unrelated structure. A real change of electronic state at a given structure shows against its single point, and is then listed as a doubt."}, "known_errors": ["This sort of step hasn't been checked against measurements. Where 17 of our saddles' energies from the gas were set against experiments, mostly for small molecules on silicon and metals, r²SCAN+rVV10 was off by 0.38 eV on average (70% of their mean size), and too low in 16. On the same structures the error was 0.30 eV (55%) in rev-vdW-DF2, 0.28 eV (51%) in RPBE.", "On our structures, mostly of non-metals, VASP's single points repeated 133 of r²SCAN+rVV10's barriers to 0.008 eV on average (1% of their mean size), and 159 reaction energies to 0.012 eV (1%). A finer k-mesh moved such values by under 0.01 eV on average (under 1%), and by 0.17 eV at most.", "Energies are electronic ones, extrapolated to no smearing, with no zero-point, thermal or entropy terms and no spin–orbit coupling. They hold for this slab and coverage, and the slab's size wasn't varied for this case."], "reacting_bonds": {"where_the_product's_search_began": "from a CH₂ bonded to one C and one O", "bonds_to_form": ["O129–H127"], "bonds_to_break": ["C122–H127"]}, "outcome": "No path for this step was found, so the barrier is unknown. One search ended thus: “What was to leave only moved into another bond.” The product is the lowest that a separate search with the potential found, relaxed by DFT.", "values": [{"quantity": "barrier", "definition": "No path was found.", "eV": null}, {"quantity": "reaction energy", "definition": "The energy of the products apart less that of the reactants apart. It's negative where the step releases energy.", "eV": {"r²SCAN+rVV10": -0.55, "HSE06-D3(BJ)": -0.37, "rev-vdW-DF2": -0.56, "RPBE": -0.61, "ωB97M-V": -0.25}, "agreement": "The slab's 4 methods with dispersion agree on the sign, and span 0.31 eV, or 56% of r²SCAN+rVV10's value. RPBE, without dispersion, has the same sign as r²SCAN+rVV10.", "zero_point_term_to_add_eV": {"r²SCAN+rVV10": -0.16}}], "states": {"about": "All of these are r²SCAN+rVV10's, unless a key names another method. An atom's number is its place in the cell, and a bonded neighbour is any atom within about 1.3 times the sum of the covalent radii, which at a saddle can be a mere contact. Stiff vibrations are the harmonic ones above 1300 cm⁻¹, of the atoms around the reacting bonds alone. Atoms' moments are Hirshfeld's. A slab's gap and edges are those of the whole thin slab at its k-points, surface states and underside included, so they aren't the material's own. Where a molecule has no bound empty level, its LUMO is a state of its box. The dipole is the whole cell's, and is positive where its positive end is on top.", "in_order": [{"state": "the surface before the step", "is": "a minimum", "lengths_Å": {"C122–H127": 1.09}, "bonded_neighbours_Å": {"C122": "H127 1.09, H128 1.10, O123 1.43, C121 1.51", "H127": "C122 1.09"}, "bader_charges_e": {"C122": 0.54, "H127": 0.0}, "gap_eV": {"r²SCAN+rVV10": 5.04, "HSE06-D3(BJ)": 6.09}, "band_edges_from_the_vacuum_eV": {"r²SCAN+rVV10": {"highest_filled": -6.73, "lowest_empty": -1.69}, "HSE06-D3(BJ)": {"highest_filled": -7.54, "lowest_empty": -1.44}}, "dipole_e_Å": 0.18}, {"state": "the arriving gas", "is": "an atom of O", "bonded_neighbours_Å": {"O129": "none"}, "bader_charges_e": {"O129": 0.0}, "moments_muB": {"molecule": 2.0, "O129": 2.0}}, {"state": "the surface after the step", "is": "a minimum", "stiff_vibrations_per_cm": [1375, 1410, 1457, 1478, 2947, 3035, 3101, 3156], "bonded_neighbours_Å": {"C122": "H128 1.08, O123 1.36, C121 1.48"}, "bader_charges_e": {"C122": 0.52}, "moments_muB": {"cell": 1.0, "C122": 0.61, "O123": 0.12}, "gap_eV": {"r²SCAN+rVV10": 1.86, "HSE06-D3(BJ)": 2.53}, "band_edges_from_the_vacuum_eV": {"r²SCAN+rVV10": {"highest_filled": -3.78, "lowest_empty": -1.92}, "HSE06-D3(BJ)": {"highest_filled": -4.25, "lowest_empty": -1.72}}, "dipole_e_Å": 0.18}, {"state": "the leaving gas", "is": "a molecule of HO", "lengths_Å": {"O129–H127": 0.97}, "stiff_vibrations_per_cm": [3717], "bonded_neighbours_Å": {"H127": "O129 0.97", "O129": "H127 0.97"}, "bader_charges_e": {"H127": 0.56, "O129": -0.56}, "moments_muB": {"molecule": 1.0, "O129": 0.96}, "homo_lumo_gap_eV": {"r²SCAN+rVV10": 2.34, "HSE06-D3(BJ)": 4.1}}]}, "structures": {"about": "Positions in Å of the reacting groups and the atoms that hold them, with the vacuum along +z. The slab is periodic in its plane, so two bonded atoms may be printed a cell apart. The minima and saddles are r²SCAN+rVV10's.", "the surface before the step": "C121 -1.97 11.43 16.08; C122 -0.66 12.18 16.05; O123 0.40 11.31 16.50; H127 -0.46 12.53 15.04; H128 -0.68 13.05 16.71", "the surface after the step": "C121 -2.05 11.63 16.43; C122 -0.70 11.97 15.92; O123 0.33 11.24 16.40; H128 -0.57 12.45 14.95"}, "run_times": ["search for the lowest product with the learned potential PET-MAD and D3(BJ), 2 runs (129 to 137 atoms): 601 to 1,193 s each on 16 vCPUs (AMD EPYC).", "first guesses at the step's saddles with the learned potential PET-MAD and D3(BJ) (137 atoms): 549 s on 16 vCPUs (AMD EPYC).", "relaxations with a learned potential, and not DFT (128 atoms): 48 s on one shared H100.", "checks of the proposed structures with the learned potential PET-MAD and D3(BJ) (137 atoms): 57 s on 8 vCPUs (AMD EPYC).", "r²SCAN+rVV10 relaxation in our DFT code, with the learned potential PET-MAD choosing the steps, 15 runs (112 to 128 atoms): 32 to 928 s each on 16 vCPUs (AMD EPYC, Intel Xeon).", "r²SCAN+rVV10 single point in our DFT code, with a search for lower electronic states, 15 runs (112 to 128 atoms): 43 to 292 s each on 16 vCPUs (AMD EPYC, AMD EPYC 9755, Intel Xeon, Intel Xeon 6975P-C).", "r²SCAN+rVV10 relaxation of a molecule in our DFT code, with the learned potential PET-MAD choosing the steps (25 atoms): 63 s on 16 vCPUs (Intel Xeon).", "r²SCAN+rVV10 single point of a molecule in our DFT code, with a search for lower electronic states (25 atoms): 55 s on 16 vCPUs (Intel Xeon Platinum 8488C).", "r²SCAN+rVV10 relaxation of a molecule in our DFT code, with the learned potential PET-MAD choosing the steps, 2 runs (1 to 2 atoms): 26 to 31 s each on 8 vCPUs (AMD EPYC, Intel Xeon).", "r²SCAN+rVV10 single point of a molecule in our DFT code, with a search for lower electronic states, 2 runs (1 to 2 atoms): 24 to 25 s each on 8 vCPUs (AMD EPYC, Intel Xeon).", "r²SCAN+rVV10 search for saddles and their ends in our DFT code, with the learned potential PET-MAD choosing the steps (129 atoms): 21,582 s on 16 vCPUs (Intel Xeon).", "rev-vdW-DF2 single point of a molecule in our DFT code, with a search for lower electronic states, 2 runs (1 to 2 atoms): 19 to 21 s each on 8 vCPUs (AMD EPYC).", "RPBE single point of a molecule in our DFT code, with a search for lower electronic states, 2 runs (1 to 2 atoms): 10 to 12 s each on 8 vCPUs (AMD EPYC).", "HSE06-D3(BJ) single point of a molecule in our DFT code, with a search for lower electronic states, 2 runs (1 to 2 atoms): 10 to 13 s each on 8 vCPUs (AMD EPYC).", "ωB97M-V single point of a molecule in our DFT code, with a search for lower electronic states, 2 runs (1 to 2 atoms): 20 to 56 s each on 8 vCPUs (AMD EPYC, Intel Xeon).", "rev-vdW-DF2 single point in our DFT code, with a search for lower electronic states, 4 runs (127 to 128 atoms): 63 to 157 s each on 16 vCPUs (AMD EPYC, Intel Xeon).", "RPBE single point in our DFT code, with a search for lower electronic states, 4 runs (127 to 128 atoms): 28 to 92 s each on 16 vCPUs (AMD EPYC, Intel Xeon 6975P-C).", "HSE06-D3(BJ) single point in our DFT code, with a search for lower electronic states, 2 runs (127 to 128 atoms): 209 to 215 s each on 16 vCPUs (AMD EPYC).", "ωB97M-V single point in our DFT code, with a search for lower electronic states, 3 runs (127 to 128 atoms): 652 to 1,709 s each on 16 vCPUs (AMD EPYC, Intel Xeon).", "r²SCAN+rVV10 force constants by finite differences in our DFT code, 4 runs (127 to 128 atoms): 580 to 1,484 s each on 16 vCPUs (Intel Xeon, Intel Xeon 6975P-C).", "r²SCAN+rVV10 force constants by finite differences in our DFT code, 2 runs (1 to 2 atoms): 32 to 63 s each on 8 vCPUs (AMD EPYC).", "search for the step's paths with the learned potential PET-MAD and D3(BJ) (129 atoms): 6,204 s on 16 vCPUs (AMD EPYC).", "HSE06-D3(BJ) single point in our DFT code, with a search for lower electronic states, 2 runs (127 to 128 atoms): 17 to 22 s each on one H100.", "ωB97M-V single point in our DFT code, with a search for lower electronic states (127 atoms): 29 s on one H100."]}